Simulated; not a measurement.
{"property": "core-level binding energies and their shifts (XPS)", "surface": "bare bixbyite In₂O₃(111)", "species": "SiHCl3 (trichlorosilane), after a reaction on the surface. It is split into Cl2HSi (bonded to the surface's O) and Cl (bonded to the surface's In). Within the adsorbate 1 Si–Cl bond opened.", "structure_from": "r²SCAN+rVV10 in our DFT code relaxed it, after a search with a learned potential. That search was for the whole adsorbate and met this product on the way, so other products may lie lower, and the barrier to it wasn't calculated. In that functional it lies at -3.22 eV from the clean slab and the free adsorbate.", "series": ["Core levels of the products of the adsorption of the chlorosilanes on bare bixbyite In₂O₃(111), changing the number of Cl", "Core levels of the products of the adsorption of SiHCl3 on bare oxides, changing the oxide", "Core levels of the products of the adsorption of SiHCl3 on bixbyite In₂O₃(111), changing how the surface is ended"], "slab": "The slab was cut from the bulk crystal, with 3 trilayers, of which the lowest is held. Its back is bare and relaxed. Here its cell has 72 O, 48 In, Si, H and 3 Cl in all, on 1.78 nm², which makes 0.56 of the added species per nm².", "definition": "A binding energy is the energy that takes one electron out of that atom's core shell, with the other electrons relaxed and the nuclei held, as in the main line of an X-ray photoelectron spectrum (XPS). It counts from the clean face's vacuum level, with the substrate's own lines held where they are on the clean face, as spectra are aligned in practice. A measured spectrum counts from the sample's Fermi level, and so lies several eV lower, so it's the distances between the lines here, the substrate's included, that compare with one. A shift is this line less the other, so that a positive one is a higher binding energy. Its initial-state part is the change in the depth of the shell's Kohn–Sham level without a hole, and its final-state part is the rest, which is negative where the hole is better screened. Satellites, multiplets and vibrations are left out.", "method": "Plane-wave PAW DFT in VASP 6.6.1, in r²SCAN, HSE06 and PBEsol, all on that one structure, with a cutoff of 450 eV, real-space projectors, Gaussian smearing of 0.05 eV, the Γ point, and the Coulomb kernel cut off across the vacuum. The PAW files are O, In_d, Si_GW, H and Cl_GW. Each energy is the difference of two self-consistent total energies, with and without the hole (ΔSCF). The hole is spherical and has no spin, and the rest of the core is frozen. The runs have no spin. The electron leaves the slab. Our own classical correction turns the thin slab, with a hole in every cell, into a thick solid with one hole. It treats the hole as a charge in a layered dielectric (after Komsa and Pasquarello, Phys. Rev. Lett. 110, 095505, 2013), whose permittivity is the slab's own answer to a field in r²SCAN. With a hole the bands' fillings are held, with few or no empty bands, so VASP's warnings of too few bands and of their order are expected. The energy is minimised until a step gains under 3 meV, or for at most 16 steps (twice, if those still gain over 30), in PBEsol from the ground state's orbitals, and then in each other functional from the last one's. That aims at the state which grows out of the ground state, though where the hole pulls an empty level down, electrons can drift into it. Charges are Bader's, from critic2, and count the hole's own. They're only a rough guide to a shift, since a hole makes its atom's basin swell, and the border between two atoms of one element moves easily. So a species' gain of Bader electrons overstates what the hole draws from the slab, most of all where its atom is bonded to the surface. A bond here is a distance within about 0.4 Å of the sum of two covalent radii. For H that is 0.3 Å, so a line's fragment may be named without an H that bridges to the surface.", "scale": "The calculation gives only differences, so each functional is made to match one measured line of each element, which no shift depends on: Si 2p3/2 at 107.1 eV in SiH4 gas (our estimate from the 107.3 eV that Ozaki et al., 2016 give for Si 2p, which we take for the doublet's centre); Cl 2p3/2 at 207.39 eV in HCl gas (as given by Beach, 1985); In 3d5/2 at 443.9 eV from the Fermi level in indium (as given by the X-Ray Data Booklet), with HSE06 made to match r²SCAN on InMe3 gas instead; O 1s at 539.9 eV in H2O gas (as given by Ozaki et al., 2016). ", "known_errors": "Our lab check was on OH, water and small molecules on oxides, half of them on TiO₂. r²SCAN missed 14 measured shifts between two lines of one element in one sample by 0.30 eV on average, or 11% of their mean size (HSE06 by 0.31 eV and PBEsol by 0.29 eV), and by 1.1 at most, and had the right sign in 14 of the 14 of 0.2 eV or more. It missed 4 distances between lines of unlike elements by 0.34 eV on average, or 0.16% (HSE06 by 0.26 eV and PBEsol by 0.53 eV), and by 0.5 at most. That met our own marks. It had no case like this one, with such a species on this sort of substrate, so these values' errors may be larger. The scale of In is set in a metallic crystal, and carries over to other materials less well. On such scales r²SCAN's binding energies of gases were off from measurements by -0.1 to +0.1 eV for Sn, -1.2 to -0.3 eV for Ti, -1.1 to -0.3 eV for Cr, +0.3 to +0.4 eV for Fe and +0.2 to +0.9 eV for Co (at most 0.3%), and no other element was tested. A distance between such a line and another element's has that error too, and shifts between like compounds should be surer. On the molecules by which we chose the PAW files, r²SCAN's shifts differed on average from those of all-electron PySCF, whose whole core relaxes, by 0.18 eV for Si (7%; 6 molecules; 0.11 eV in the final-state part alone), 0.09 eV for Cl (3%; 7 molecules; 0.03 eV in the final-state part alone), 0.04 eV for In (2%; 3 molecules; 0.08 eV in the final-state part alone) and 0.03 eV for O (2%; 8 molecules; 0.05 eV in the final-state part alone). In tests on a few insulators and semiconductors, a line moved by 0.03 eV on average and 0.16 at most with the holes twice as far apart, at the same coverage (21 holes, in PBEsol); by 0.03 eV on average and 0.10 at most with a thicker slab (9 holes, in PBEsol); by 0.01 eV on average and 0.08 at most with a finer k-mesh (15 holes, in PBEsol); by 0.03 eV on average and 0.13 at most with a cutoff of 600 eV and exact projectors (9 holes, in r²SCAN). Between our thin slabs of one compound, the distance of the substrate's own lines from each other varies by up to about 0.4 eV (0.7 in SrTiO₃). No shift of a surface species from a free molecule was checked against measurements, and such a one also has the error of the face's vacuum level. The lines are for this coverage, and include the field of the species in the other cells. In three PBEsol tests outside metals, a quarter of the coverage moved a line by 0.14 to 0.37 eV, or 14 to 27% of the species' change to the vacuum level. A line also depends on its structure: bonds 0.02 Å shorter moved one molecule's Hf 4f by 0.22 eV.", "substrate": {"about": "Its own lines are of a hole on one atom near the clean slab's middle, which is only 4 Å under its outermost atoms, moved by their initial-state shifts to the mean of that element's atoms there.", "binding_energy_eV": {"In 3d5/2": {"r²SCAN": 449.37, "HSE06": 449.38, "PBEsol": 449.3}, "O 1s": {"r²SCAN": 534.94, "HSE06": 534.9, "PBEsol": 535.11}}, "standard_deviation_of_those_atoms'_levels_in_r²SCAN_eV": {"In": 0.1, "O": 0.14}, "electronic_permittivity_in_the_slab's_middle_in_r²SCAN": 4.5, "change_of_the_vacuum_level_from_the_clean_face's_in_r²SCAN_eV": 0.03}, "lines": [{"line": "Si 2p3/2", "atom": "Si1", "which_is": "Si in Cl2HSi, bonded to H and 2 Cl, and to O of the surface", "atoms_like_it_with_itself": 1, "bond_lengths_ang": {"H": [1.47], "Cl": [2.02, 2.11], "surface O": [1.61]}, "height_over_the_clean_face's_outermost_heavy_atom_ang": 1.7, "binding_energy_eV": {"r²SCAN": 108.27, "HSE06": 108.33, "PBEsol": 108.06}, "shifts": [{"from": "free SiHCl3's Si bonded to H and 3 Cl", "eV": {"r²SCAN": -1.28, "HSE06": -1.28, "PBEsol": -1.33}, "initial-state_part_in_r²SCAN_eV": -0.19, "final-state_part_in_r²SCAN_eV": -1.09}], "in_r²SCAN": {"bader_charge_without_and_with_the_hole_e": [2.9, 2.45], "species'_gain_of_bader_electrons_with_the_hole": 0.32, "correction_for_the_hole's_images_already_included_eV": 1.99}}, {"line": "Cl 2p3/2", "atom": "Cl2", "which_is": "Cl, bonded to 2 In of the surface", "atoms_like_it_with_itself": 1, "bond_lengths_ang": {"surface In": [2.67, 2.71]}, "height_over_the_clean_face's_outermost_heavy_atom_ang": 0.9, "binding_energy_eV": {"r²SCAN": 203.37, "HSE06": 203.33, "PBEsol": 203.4}, "shifts": [{"from": "free SiHCl3's Cl bonded to Si", "eV": {"r²SCAN": -3.23, "HSE06": -3.26, "PBEsol": -3.19}, "initial-state_part_in_r²SCAN_eV": -1.29, "final-state_part_in_r²SCAN_eV": -1.94}], "in_r²SCAN": {"bader_charge_without_and_with_the_hole_e": [-0.67, 0.03], "species'_gain_of_bader_electrons_with_the_hole": 0.28, "correction_for_the_hole's_images_already_included_eV": 1.81}}, {"line": "Cl 2p3/2", "atom": "Cl3", "which_is": "Cl in Cl2HSi, bonded to Si", "atoms_like_it_with_itself": 1, "bond_lengths_ang": {"Si": [2.02]}, "height_over_the_clean_face's_outermost_heavy_atom_ang": 2.6, "binding_energy_eV": {"r²SCAN": 205.67, "HSE06": 205.66, "PBEsol": 205.61}, "shifts": [{"from": "free SiHCl3's Cl bonded to Si", "eV": {"r²SCAN": -0.93, "HSE06": -0.94, "PBEsol": -0.98}, "initial-state_part_in_r²SCAN_eV": 0.12, "final-state_part_in_r²SCAN_eV": -1.05}], "in_r²SCAN": {"bader_charge_without_and_with_the_hole_e": [-0.74, 0.04], "species'_gain_of_bader_electrons_with_the_hole": 0.14, "correction_for_the_hole's_images_already_included_eV": 2.08}}, {"line": "Cl 2p3/2", "atom": "Cl4", "which_is": "Cl in Cl2HSi, bonded to Si", "atoms_like_it_with_itself": 1, "bond_lengths_ang": {"Si": [2.11]}, "height_over_the_clean_face's_outermost_heavy_atom_ang": 1.6, "binding_energy_eV": {"r²SCAN": 205.77, "HSE06": 205.77, "PBEsol": 205.66}, "shifts": [{"from": "free SiHCl3's Cl bonded to Si", "eV": {"r²SCAN": -0.83, "HSE06": -0.83, "PBEsol": -0.93}, "initial-state_part_in_r²SCAN_eV": 0.58, "final-state_part_in_r²SCAN_eV": -1.41}], "in_r²SCAN": {"bader_charge_without_and_with_the_hole_e": [-0.76, -0.01], "species'_gain_of_bader_electrons_with_the_hole": 0.15, "correction_for_the_hole's_images_already_included_eV": 1.97}}, {"line": "In 3d5/2", "atom": "In5", "which_is": "surface In bonded to 5 O, and to Cl of the species", "atoms_like_it_with_itself": 2, "bond_lengths_ang": {"O": [2.13, 2.17, 2.17, 2.18, 2.31], "species Cl": [2.71]}, "height_over_the_clean_face's_outermost_heavy_atom_ang": -0.8, "binding_energy_eV": {"r²SCAN": 449.34, "HSE06": 449.34, "PBEsol": 449.29}, "shifts": [{"from": "the substrate's own line", "eV": {"r²SCAN": -0.02, "HSE06": -0.04, "PBEsol": -0.01}, "initial-state_part_in_r²SCAN_eV": -0.14, "final-state_part_in_r²SCAN_eV": 0.12}], "in_r²SCAN": {"bader_charge_without_and_with_the_hole_e": [1.9, 2.31], "range_of_the_like_atoms'_initial-state_shifts_from_this_one_eV": [0.0, 0.25], "correction_for_the_hole's_images_already_included_eV": 1.69}}, {"line": "O 1s", "atom": "O6", "which_is": "surface O bonded to 2 In, and to Si of the species", "atoms_like_it_with_itself": 1, "bond_lengths_ang": {"In": [2.34, 2.35], "species Si": [1.61]}, "height_over_the_clean_face's_outermost_heavy_atom_ang": 0.2, "binding_energy_eV": {"r²SCAN": 536.78, "HSE06": 536.74, "PBEsol": 536.81}, "shifts": [{"from": "the substrate's own line", "eV": {"r²SCAN": 1.85, "HSE06": 1.83, "PBEsol": 1.7}, "initial-state_part_in_r²SCAN_eV": 1.02, "final-state_part_in_r²SCAN_eV": 0.83}], "in_r²SCAN": {"bader_charge_without_and_with_the_hole_e": [-1.51, -0.9], "correction_for_the_hole's_images_already_included_eV": 1.84}}], "agreement_of_the_functionals": {"shifts_whose_sign_they_agree_on": 5, "shifts_whose_sign_they_disagree_on": 0, "other_shifts_within_0.1_eV_of_zero_in_one_or_more": 1, "their_mean_span": "0.08 eV, or 6% of the shifts' mean size"}, "clean_face's_top_atoms'_binding_energies_in_r²SCAN_eV": ["O bonded to 3 In, 0.0 Å deep: 534.11", "In bonded to 6 O, 0.8 Å deep: 448.85", "In bonded to 6 O, 1.1 Å deep: 449.18", "In bonded to 5 O, 0.9 Å deep: 449.55", "O bonded to 4 In, 1.8 Å deep: 534.76", "O bonded to 3 In, 0.4 Å deep: 534.51", "O bonded to 3 In, 0.5 Å deep: 534.94"], "structure": {"about": "In Å, with z along the outward normal. The atoms with lines are numbered, and the rest of the species and the slab's nearest atoms follow.", "cell_ang": [[14.324, 0.0, 0.0], [-7.162, 12.405, 0.0], [0.0, 0.0, 21.0]], "atoms": ["Si1 0.00 0.00 0.00", "Cl2 5.52 -3.26 -0.87", "Cl3 0.38 -1.79 0.85", "Cl4 -2.10 0.21 -0.16", "In5 3.79 -2.00 -2.53", "O6 0.49 0.08 -1.53", "H 0.46 1.09 0.86", "O 3.92 -0.03 -1.75", "O 5.53 -1.30 -3.60", "O 4.17 -3.92 -3.48", "O 1.98 -3.12 -2.06", "O 2.15 -0.89 -3.73", "In 2.31 1.01 -2.66", "In -1.13 1.22 -2.79", "In 0.46 -1.97 -2.95", "In 5.77 -5.17 -2.72", "O -1.32 -0.74 -3.53", "O 0.62 1.87 -3.78", "O 7.55 -3.83 -3.25", "In 7.58 -1.77 -3.03", "In 5.57 0.82 -2.85", "In 2.43 -5.10 -2.62", "O 2.28 2.97 -1.77"]}, "run_times": ["the ground state of a slab in VASP, in PBEsol and then r²SCAN and then HSE06, with its answer to a field (125 atoms): 4,196 s on 16 vCPUs (Intel Xeon).", "a core hole of a slab in VASP, in PBEsol and then r²SCAN and then HSE06, 6 runs (125 atoms): 2,271 to 3,449 s each on 16 vCPUs (AMD EPYC, Intel Xeon)."]}